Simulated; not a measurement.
{"formula": "TaNb3Mn8", "space_group": "P1", "property": "orbital make-up of the electronic states", "method": {"name": "r²SCAN, with Löwdin's projections of the states", "program": "our DFT code", "known_error": "In our tests on 61 crystals, our DFT code and VASP agreed within 0.05 eV on a centre and 1 point on a share nine times in ten, but another choice of orbitals often changes a share by 10 to 60% of itself, and typically moves a centre by 0.1 eV, or by 0.3 for an early metal's d and 0.7 for a metal's p."}, "notes": ["Our DFT code projects the states on free atoms' orbitals, made orthogonal by Löwdin's method, and our own script averages over energy, so counts and shares are approximate.", "A shell's centre is the mean energy of the middle 80% of its filled states, over all its element's atoms, and its marks are the means around their 10% and 90% points. Its count includes its share of the bonds, so a formally empty shell has one too.", "Energies are from the Fermi level, and states are counted down to −12 eV, or −17 for Ta 5d and Nb 4d. A shell may have gaps between its marks, so its centre is a mean and needn't be a level. Weight in a distant band can pull a mark far out, and the centre too.", "Densities of states are of both spins, and are converged to about 5%, except beside narrow peaks and in dips. Those at the Fermi level are averaged over about 0.1 eV, so beside a steep edge they take in its tail.", "The rest of the states lies in shells that aren't named, such as most elements' outer s, or in no orbital, as between the atoms. Most metals' empty p shells aren't projected on, so their neighbours' counts and shares take in part of that weight.", "These states are calculated without spin–orbit coupling, which would split Ta 5d.", "The remaining notes are on the crystal's structure and ground state.", "r²SCAN can give a metal moments that are too large, or that the real one lacks, and can choose the wrong order."], "caution": "The crystal's structure or ground state is in some doubt; see the notes after the results.", "structure": {"cell": {"a": 5.002, "b": 5.005, "c": 8.041, "alpha": 89.98, "beta": 89.96, "gamma": 60.05}, "sites": [["Ta", "1a", 0, 0, 0], ["Nb", "1a", 0.0006, 0.0004, 0.6308], ["Nb", "1a", 0.6673, 0.6672, 0.5003], ["Nb", "1a", 0.6675, 0.6668, 0.1298], ["Mn", "1a", 0.1453, 0.1396, 0.3149], ["Mn", "1a", 0.1504, 0.6574, 0.3147], ["Mn", "1a", 0.3312, 0.3339, 0.065], ["Mn", "1a", 0.3335, 0.3339, 0.5651], ["Mn", "1a", 0.4743, 0.0099, 0.8159], ["Mn", "1a", 0.48, 0.5128, 0.8165], ["Mn", "1a", 0.6592, 0.1544, 0.314], ["Mn", "1a", 0.952, 0.5271, 0.8158]], "relaxed_in": "r²SCAN", "starting_structure": "a calculated one from the Open Quantum Materials Database"}, "values": {"filled_shells": {"Ta 5d": {"electrons_per_atom": 4.1, "centre_eV": -2.06, "lower_mark_eV": -4.4, "upper_mark_eV": -0.4}, "Nb 4d": {"electrons_per_atom": 4.4, "centre_eV": -1.99, "lower_mark_eV": -4.4, "upper_mark_eV": -0.4}, "Mn 3d": {"electrons_per_atom": 5.7, "centre_eV": -2.86, "lower_mark_eV": -4.3, "upper_mark_eV": -0.9}}, "states_at_the_fermi_level_per_eV_per_atom": 0.79, "mean_states_per_eV_per_atom_in_ranges_from_the_fermi_level": {"−1.5 to 0 eV": 1.02, "−0.3 to 0 eV": 0.83, "0 to 0.3 eV": 1.01, "0 to 1.5 eV": 1.09}, "shares_at_the_fermi_level_percent": {"Mn 3d": 54, "Nb 4d": 27, "Ta 5d": 8, "the rest": 10}, "states_at_the_fermi_level_per_eV_per_atom_of_its_element": {"Ta 5d": 0.76, "Nb 4d": 0.86, "Mn 3d": 0.64}}, "ground_state": {"method": "r²SCAN", "program": "our DFT code", "energy_above_hull_meV_per_atom": 28, "magnetic_order": "ferrimagnetic", "kind_of_order_is_decided_in_this_method": false}, "notes_on_the_results": {"notes": ["Within 1.5 eV of the Fermi level the density of states, per eV and atom and averaged over about 0.1 eV, is highest (1.49) at +0.65 eV. Within 1.5 eV of the Fermi level it is lowest (0.75) at −0.05 eV.", "The remaining notes are on the crystal's structure and ground state.", "The crystal's relaxation began in space group P3m1 with 12 atoms in the primitive cell, and didn't keep that symmetry.", "The magnetic order is undecided, since the runs disagree on how the lowest states rank.", "Against the structure on which the magnetic orders were first compared, the lowest one's relaxation strains the crystal by up to 2.0% and shifts atoms by up to 0.14 Å."]}, "run_times": {"this_property": ["Our DFT code, r²SCAN single point with density of states (12 atoms, 320 k-points, 1,800-point k-mesh for the density of states, spin-polarised): 11 min on 16 vCPUs (AMD EPYC)."]}}